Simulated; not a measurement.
{"formula": "Ag4MgO6", "space_group": "R-3m", "property": "refractive index and optical absorption", "method": {"name": "r²SCAN by independent particles, moved to HSE06's gap, without excitons, local fields, phonons or spin–orbit coupling", "program": "dft", "known_error": "In our tests on 54 crystals with direct gaps over 1.2 eV, it missed the refractive index measured below the gap by 3% on average, while Abbe numbers were about a quarter too high, and absorption near the edge was often only half the measured."}, "notes": ["The onsets share the error of HSE06's gap. In our one test on a compound with trivalent Cu, Ag or Au, the mixed-valent AgO, HSE06's gap was a few tenths of an eV narrower than the measured one, though it often overstates other metals' gaps between d levels.", "Coordinates of k are in the reciprocal axes of the conventional cell."], "caution": "Some of these results are doubtful; see the notes after them.", "structure": {"cell": {"a": 6.737, "c": 13.396}, "sites": [["Ag", "3a", 0, 0, 0], ["Ag", "9e", 0.5, 0, 0], ["Mg", "3b", 0, 0, 0.5], ["O", "18h", 0.1371, 0.8629, 0.6004]], "relaxed_in": "r²SCAN", "starting_structure": "a calculated one from the Materials Project"}, "values": {"refractive_index_at_long_wavelengths": 2.65, "electronic_permittivity": 7.03, "refractive_index_at_589_nm": 2.15, "refractive_index_at_589_nm_by_polarisation": {"across c": 2.28, "along c": 1.9}, "birefringence_at_long_wavelengths": 0.69, "birefringence_at_589_nm": 0.384, "abbe_number": null, "onset_of_direct_absorption_at_1_per_μm_eV": 1.28, "onset_above_band_gap_eV": 0.25, "onset_of_direct_absorption_at_10_per_μm_eV": 1.59, "direct_absorption_at_589_nm_per_μm": 7.7, "efficiency_of_an_ideal_solar_cell_0.5_μm_thick_by_direct_absorption_percent": 25.7}, "ground_state": {"method": "r²SCAN", "program": "dft", "energy_above_hull_meV_per_atom": 88, "magnetic_order": "none"}, "notes_on_the_results": {"notes": ["Every transition is moved up by 0.88 eV, which makes the least direct gap 1.14 eV, as in HSE06. The band gap in HSE06 is 1.03 eV, and without phonons nothing is absorbed between the two.", "The transition across r²SCAN's least direct gap, at the zone-boundary point k = (0, 0.5, 1), is forbidden or nearly so: its Kane energy 2|p|²/m is under 0.01 eV. No transition at that point up to 3.0 eV higher has a mean Kane energy of 1 eV.", "Some polarisation reaches 1 per μm at 1.24 eV, and at 1.33 eV all of them do, a spread of 0.08 eV. By axis, it is first reached at 1.33 eV across c and 1.24 eV along c.", "Up to 8 eV, the mean ε₂, smoothed by 0.1 eV, has peaks of 7.6 at 1.8 eV and 9.9 at 3.7 eV.", "Light of 589 nm lies above the direct gap, so the index there is the real part of a complex one, which we haven't tested and which can change fast with the wavelength. The mean index rises by 0.4550 from 656 to 486 nm, for an Abbe number of 2.6, which doesn't count, since the crystal absorbs at or near those wavelengths.", "Sunlight (AM1.5G) offers 46.6 mA/cm² above the band gap of 1.03 eV, of which a film 500 nm thick on a mirror, with no reflection at its front, absorbs 38.0 by direct transitions. With only the radiative loss of a perfect absorber with that gap, a film's efficiency would be 25.7%. That is as uncertain as the absorption near the edge.", "The shift exceeds the gap that it corrects, so the strength of the absorption near the edge is uncertain.", "Spin–orbit coupling, which is left out, narrows the band gap by 0.06 eV, but hardly changes the least direct one.", "In hindsight, the test on AgO probably shows no error of HSE06's.", "The remaining notes are on the crystal's structure and ground state.", "In r²SCAN, a gap as narrow as this crystal's is often half the real one, or less."]}, "run_times": {"this_property": ["HSE06 single point with band energies (11 atoms, 80 k-points, bands at 2 k-points): 22 s on 16 vCPUs (AMD EPYC).", "r²SCAN single point with independent-particle optics (11 atoms, 243 k-points, 98 bands, k·p interpolation between the k-points): 55 s on 4 vCPUs (AMD EPYC).", "r²SCAN single point with independent-particle optics (11 atoms, 243 k-points, 1 k-point for the optics, 14 empty bands): 18 s on 4 vCPUs (AMD EPYC).", "Together these used 11 vCPU-minutes."]}}